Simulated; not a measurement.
{"step": "SiCl4* → SiCl3* + Cl*", "covered_by": "CO*, 6 in the cell, or 6.2 a nm²", "face": "CsCl-type RuSi(110)", "about": "Part of a network of reactions for the thermal atomic layer deposition of RuSi on itself. The slab was cut from the crystal at rev-vdW-DF2's lattice (a = 2.931 Å), and is 6.3 Å thick, with its lowest 50% of atoms held and Ru and Si outermost. In rev-vdW-DF2 it had the lowest surface energy of 8 endings of 5 low-index faces that aren't polar, each in its smallest cell, at chemical potentials midway between those of the film's equilibria with its two neighbouring solids. In rev-vdW-DF2's tests of this slab with Cl, CO and an adatom, a finer k-mesh than the energies' moved an energy of adsorption by up to 0.03 eV (1.5%), a wider cell (where the site was the same) by 0.02 eV (1.1%), and more held layers by 0.04 eV (2.2%), where the percentages are of those energies' mean size. The film is taken to be this form of the crystal, though it may grow in another, or be amorphous.", "method": "Plane-wave PAW DFT in our DFT code. rev-vdW-DF2 made the structures and vibrations, from starts that learned potentials proposed, and r²SCAN+rVV10, optB88-vdW and RPBE are single points on those structures. optB88-vdW is close kin to rev-vdW-DF2, so their agreement shows little. RPBE has no dispersion, so it binds large fragments too weakly, to the slab and to each other. A star marks what is adsorbed. Energies are electronic, with no zero-point energy unless they say so. PET-MAD ran with D3 dispersion. The slab is Ru32Si32, with its lowest 32 atoms held, in a cell of 0.97 nm² by 25 Å, with a dipole correction. Its k-mesh is 2×2 shifted for structures and 3×3 for energies, which are extrapolated from a Gaussian smearing of 0.2 eV. Each energy had a search for lower electronic states. rev-vdW-DF2's also tested for a magnet, and the other methods have spin only where it found one. In a bond or a structure the slab's atoms are marked (s) and the layer's (l), and z is from the slab's highest atom under the layer alone. Atoms count as bonded within 1.22 times the sum of their covalent radii plus 0.1 Å, and hollows of different stacking aren't told apart. Wavenumbers are with the slab held still, so by the reduced mass the stretch of a bond to one of its atoms is too low, by up to about half where that atom is much the lighter. The layer is held still too, so the stretch of a heavy atom's bond to one of its light atoms can be several times too low. The layer's copies are spectators, and whatever the equation names is added to them. Every structure has that same count, which stay whole on the slab but are arranged anew, and its energy is taken against the layer alone, as its own search arranged it, which needn't be the lowest way. What is added can squeeze the spectators into the rest of a small cell, which can cost more than on a wide face at this coverage. Only a metal atom that is added, bare or in a complex, may bond to spectators, and not if one of its ligands is their like. Any other bond to one counts as another species, and so as another step. Whether such a layer would form, or last at a process's temperature, isn't tested here. Each reactant and product is at its lowest found, in a cell of its own with the whole layer. But SiCl4* was sought by landing the free molecule, so a lower form may lie behind a barrier. A path may pass through such a form, and the values still count from the given one.", "the_layer_alone_in_rev-vdW-DF2": {"copies_by_their_bonds": {"C to 1 Ru": 6}}, "search": "The learned potential PET-MAD began 18 scans and 40 guesses with the bonds half made, tried tops in 96 further arrangements of the spectators, and refined the lowest. DFT tried 3 of its lowest paths, and a lower one may exist. Moves between sites, of the spectators too, are taken to be faster than the step.", "known_errors": ["Against 15 barriers of small molecules on Ru, Rh, Ir and NiAl, derived from measurements (three are those of functionals that match molecular beams, one of them RPBE), the mean absolute error was 0.41 eV (46% of the mean size) in rev-vdW-DF2, 0.50 (55%) in r²SCAN+rVV10, 0.35 (39%) in optB88-vdW and 0.16 (18%) in RPBE. On average rev-vdW-DF2 put the 7 from the gas 0.56 eV (77%) too low, the 5 splittings on the surface 0.29 eV (31%) too low and the 3 recombinations 0.28 eV (22%) too high. In rev-vdW-DF2, 29 differences between them of over 0.2 eV (0.87 on average) were 58% off, and 86% had the right sign. So rev-vdW-DF2 missed our pass mark (0.2 eV and 25%, with differences under 50% off and 85% right in sign). RPBE met it. Trends between faces are barely tested. No measured case had a halogen, a precursor or a large ligand, or was on Mo or a silicide.", "That check is of clean faces. Among spectators only two values were checked, water's binding among O on Ru and CO's barrier to burning among O on Rh (with 0.44 of a layer, against the measured 0.5), and the mean absolute error was 0.18 eV (20% of the mean size) in rev-vdW-DF2, 0.33 (37%) in r²SCAN+rVV10, 0.18 (21%) in optB88-vdW and 0.27 (30%) in RPBE. These are too few for a pass.", "A lower arrangement may exist. A fragment that is no step's reactant has seldom had such a start.", "Of 161 random states and tops on covered faces, a search twice as long from another seed found one lower by over 0.1 eV for 29 (18%), by 1.12 eV at most, and only a higher one for 25. It found one for 1 of the 2 that had none.", "In 14 random cases with no spin in the narrower cells, VASP's r²SCAN+rVV10 gave the saddles' heights over their two ends within 0.008 eV of this program's on average (1.0% of their mean size), and 0.04 eV at worst."], "outcome": "The top is a saddle that was converged on DFT's forces, with a negative curvature along its mode. DFT relaxations from its two sides gave the structures before and after it. Those could stop at 0.05 eV/Å, so either may be a shelf and no true minimum.", "top_above_the_reactants_eV": {"covered": {"rev-vdW-DF2": 1.12, "r²SCAN+rVV10": 1.25, "optB88-vdW": 1.21, "RPBE": 1.93, "range": "0.81 eV, 59% of their mean size (0.13 eV without RPBE)"}, "clean": {"rev-vdW-DF2": 0.64, "r²SCAN+rVV10": 0.72, "optB88-vdW": 0.72, "RPBE": 1.11}}, "top_above_the_free_molecule_eV": {"covered": {"rev-vdW-DF2": 0.68, "r²SCAN+rVV10": 0.63, "optB88-vdW": 0.59, "RPBE": 2.54, "range": "1.95 eV, 176% of their mean size (0.09 eV without RPBE)", "signs": "agree"}, "clean": {"rev-vdW-DF2": 0.22, "r²SCAN+rVV10": 0.19, "optB88-vdW": 0.21, "RPBE": 1.51}}, "rise_of_the_top_from_the_clean_face_eV": {"rev-vdW-DF2": 0.46, "r²SCAN+rVV10": 0.43, "optB88-vdW": 0.37, "RPBE": 1.03, "range": "0.66 eV, 115% of their mean size (0.09 eV without RPBE)", "signs": "agree"}, "rates": {"about": "By transition-state theory, at kT/h over the highest in free energy of the top and the two sides, with no tunnelling, diffusion or count of equivalent paths. Where two fragments meet, a constant is per site, and is to be multiplied by both coverages. The adsorbate's atoms vibrate harmonically on a rigid slab, with imaginary modes and those under 50 cm⁻¹ raised to that, which understates the entropy of what is loosely bound. They leave out the layer's own vibrations and the entropy of its arrangements. The products apart have no energy here, so no rise to them is counted.", "°C": [200, 300, 400], "forward": {"rev-vdW-DF2_zero_point_change_to_the_top_eV": -0.02, "rev-vdW-DF2_prefactor_over_the_top_at_300_°C_per_s": "5.4e+11", "log10_rate_constant_per_s": {"rev-vdW-DF2": [0.0, 2.1, 3.5], "r²SCAN+rVV10": [-1.3, 1.0, 2.6], "optB88-vdW": [-0.9, 1.3, 2.9], "RPBE": [-8.6, -5.1, -2.5], "range": [8.6, 7.2, 6.0], "range_without_RPBE": [1.3, 1.1, 0.9]}}, "from_the_gas": {"about": "Of an ideal gas that is trapped at every collision, and then either leaves or takes this step, on 15 sites a nm². It assumes a free way to where the path begins, which may be a ready hole in the layer, so the real chance may be orders of magnitude lower.", "collisions_per_site_and_s_at_10_Pa": [6200.0, 5600.0, 5200.0], "log10_chance_per_collision_if_the_way_in_is_free": {"rev-vdW-DF2": [-11.7, -10.2, -9.2], "r²SCAN+rVV10": [-11.1, -9.7, -8.8], "optB88-vdW": [-10.7, -9.4, -8.5], "RPBE": [-31.5, -26.6, -23.1], "range": [20.8, 17.2, 14.6], "range_without_RPBE": [1.0, 0.8, 0.7]}}}, "in_rev-vdW-DF2": {"apart": {"SiCl4*": "it lies clear of the slab", "Cl*": "Cl to 1 Si"}, "along_the_path": {"before": {"eV_against_the_top_on_the_structures_mesh": -1.14, "parting_Si2–Cl4_Å": 2.04, "bonded": "it lies clear of the slab"}, "top": {"eV_against_the_top_on_the_structures_mesh": 0.0, "parting_Si2–Cl4_Å": 2.26, "bonded": "Cl to 1 Ru"}, "after": {"eV_against_the_top_on_the_structures_mesh": -1.15, "parting_Si2–Cl4_Å": 3.61, "bonded": "Si to 1 Ru; Cl to 1 Ru and 1 Si"}}, "at_the_top": {"bonds_to_the_slab_Å": {"Cl4–Ru(s)": [2.46]}, "own_bonds_Å": {"Cl1–Si2": 2.09, "Si2–Cl3": 2.07, "Si2–Cl4": 2.26, "Si2–Cl5": 2.12}, "bader_charge_e": -0.31, "bader_charges_e": {"Cl1": -0.69, "Si2": 2.37, "Cl3": -0.71, "Cl4": -0.59, "Cl5": -0.69}, "work_function_eV": {"the_layer_alone": 5.67, "with_it": 5.92}, "wavenumbers_cm-1": "79i 34 49 73 89 100 125 162 182 204 259 273 425 467 526", "to_the_nearest_spectators_Å": ["Cl4–C(l) 3.09", "Cl5–C(l) 3.13", "Cl5–C(l) 3.22"], "structure_Å": "Cl1 0.00 0.00 4.79; Si2 -1.02 -0.28 2.99; Cl3 -2.96 0.31 3.39; Cl4 -0.09 1.66 2.28; Cl5 -0.91 -2.39 3.06; Ru(s) -0.08 1.88 -0.17; C(l) 1.69 4.15 1.89; C(l) -3.77 -2.76 1.85; C(l) 1.92 -3.30 1.81"}}, "notes": ["On the clean face, the reactants are still whole on both sides of the saddle, so it only changes how they're bound. ", "In RPBE the reactant lies above the free molecule at this structure, so barriers and rates from that state mean little there."], "notes_on_the_results": {"doubts": ["Cl*, with the layer, moves an atom of the slab by about 0.79 Å, so it doesn't simply lie on the face as that was cut."]}, "run_times": ["a search for a fragment's layers with the learned potential PET-MAD (92 atoms): 1,372 s on 16 vCPUs (AMD EPYC).", "anneals by molecular dynamics, and relaxations with a learned potential, and not DFT (76 atoms): 104 s on one shared H100.", "relaxations with a learned potential, and not DFT (76 atoms): 1 s on one shared H100.", "rev-vdW-DF2 relaxation of a slab in our DFT code, 5 runs (76 atoms): 76 to 130 s each on 16 vCPUs (AMD EPYC).", "rev-vdW-DF2 single point on a slab in our DFT code, with a search for lower electronic states, 4 runs (76 to 81 atoms): 21 to 352 s each on 16 vCPUs (AMD EPYC, Intel Xeon).", "a search for a fragment's poses with the learned potential PET-MAD (69 atoms): 514 s on 16 vCPUs (AMD EPYC).", "a search for a step's saddles with the learned potential PET-MAD, 2 runs (69 to 81 atoms): 1,426 to 1,446 s each on 16 vCPUs (AMD EPYC, Intel Xeon).", "a search for a fragment's poses among spectators with the learned potential PET-MAD (81 atoms): 380 s on 16 vCPUs (Intel Xeon).", "rev-vdW-DF2 search for a saddle and its ends in our DFT code, with the learned potential PET-MAD choosing the steps (81 atoms): 1,978 s on 16 vCPUs (Intel Xeon).", "r²SCAN+rVV10 single point on a slab in our DFT code, with a search for lower electronic states, 2 runs (76 to 81 atoms): 108 to 155 s each on 16 vCPUs (AMD EPYC, Intel Xeon).", "optB88-vdW single point on a slab in our DFT code, with a search for lower electronic states, 2 runs (76 to 81 atoms): 35 to 65 s each on 16 vCPUs (AMD EPYC, Intel Xeon).", "RPBE single point on a slab in our DFT code, with a search for lower electronic states, 2 runs (76 to 81 atoms): 41 to 74 s each on 16 vCPUs (Intel Xeon).", "rev-vdW-DF2 force constants of an adsorbate by finite differences in our DFT code (81 atoms): 407 s on 16 vCPUs (Intel Xeon)."]}